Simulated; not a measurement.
{"formula": "Rb2KNaBr4", "space_group": "P2/m", "property": "refractive index and optical absorption", "method": {"name": "r²SCAN+rVV10 by independent particles, moved to HSE06's gap, without excitons, local fields, phonons or spin–orbit coupling", "program": "dft", "known_error": "In our tests on 54 crystals with direct gaps over 1.2 eV, it missed the refractive index measured below the gap by 3% on average, while Abbe numbers were about a quarter too high, and absorption near the edge was often only half the measured."}, "notes": ["The onsets rest on HSE06's gap, which is too narrow in such halides, and leave out excitons, which lower a real edge and so take back part of that error. In our tests on five, that gap lay from 1.5 eV under the measured edge of absorption to 0.3 above it.", "The remaining notes are on the crystal's structure and ground state.", "The gap of a halide in r²SCAN+rVV10 is typically 25 to 35% too narrow, by our tests."], "caution": "Some of these results are doubtful; see the notes after them.", "values": {"refractive_index_at_long_wavelengths": 1.63, "electronic_permittivity": 2.65, "refractive_index_at_589_nm": 1.65, "birefringence_at_long_wavelengths": 0.003, "birefringence_at_589_nm": 0.003, "abbe_number": 37, "onset_of_direct_absorption_at_1_per_μm_eV": 5.42, "onset_above_band_gap_eV": 0.02, "onset_of_direct_absorption_at_10_per_μm_eV": 6.22, "direct_absorption_at_589_nm_per_μm": 0, "efficiency_of_an_ideal_solar_cell_0.5_μm_thick_by_direct_absorption_percent": 0.0}, "structure": {"cell": {"a": 7.984, "b": 4.604, "c": 8.069, "beta": 109.13}, "sites": [["Rb", "1a", 0, 0, 0], ["Rb", "1e", 0.5, 0.5, 0], ["K", "1f", 0, 0.5, 0.5], ["Na", "1g", 0.5, 0, 0.5], ["Br", "2m", 0.2555, 0, 0.7272], ["Br", "2n", 0.2709, 0.5, 0.279]], "relaxed_in": "r²SCAN+rVV10", "starting_structure": "a calculated one from the Alexandria database"}, "ground_state": {"method": "r²SCAN+rVV10", "program": "dft", "energy_above_hull_meV_per_atom": 26, "magnetic_order": "none"}, "notes_on_the_results": {"notes": ["Every transition is moved up by 0.63 eV, which makes the least direct gap 5.41 eV, as in HSE06. That is also its band gap.", "The transition across r²SCAN+rVV10's least direct gap, at Γ, is allowed: its Kane energy 2|p|²/m is 7.21 eV, as a mean over polarisations. That is summed over the 3 transitions within about 0.03 eV of the lowest.", "The polarisations' onsets lie close together: their spread, from where one reaches 1 per μm to where all do, is 0.01 eV.", "Up to 12 eV, the mean ε₂, smoothed by 0.1 eV, has peaks of 4.0 at 8.1 eV and 4.2 at 10.7 eV.", "Spin–orbit coupling, which is left out, narrows the least direct gap by 0.18 eV, and may move the onsets by as much."]}, "run_times": {"this_property": ["HSE06 single point (8 atoms, 16 k-points): 5 s on 16 vCPUs (AMD EPYC).", "r²SCAN+rVV10 single point with independent-particle optics (8 atoms, 54 k-points, 81 bands, k·p interpolation between the k-points): 30 s on 4 vCPUs (Intel Xeon).", "r²SCAN+rVV10 single point with independent-particle optics (8 atoms, 54 k-points, 1 k-point for the optics, 26 empty bands): 19 s on 4 vCPUs (Intel Xeon).", "Together these used 4.6 vCPU-minutes."]}}